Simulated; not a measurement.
{"formula": "TmTc2", "space_group": "P6_3/mmc", "property": "optical response and colour of a metal", "method": {"name": "r²SCAN", "program": "our DFT code", "known_error": "In our tests on 21 metals, its reflectance near 633 nm missed the measured one by 4 percentage points in the median, but by 19 to 28 in copper, TiN and AuAl₂, and in an earlier test by 38 in VN."}, "notes": ["The spectrum is that of independent particles, without local fields or spin–orbit coupling. The free electrons' damping isn't calculated, but taken as 0.1 eV. The transitions between bands are smeared by 0.1 eV, and their lifetimes, which would smooth peaks and dips, are left out.", "A reflectance is a flat surface's at normal incidence, and the colour is that of its mirror reflection in daylight. They and ε are means over polarisations. The film is free-standing and has that mean ε, and the sunlight is AM1.5G. The sphere is far smaller than the wavelength, and a value for a range is a mean over photon energy.", "The 4f electrons of Tm are held in the core, so every transition from or to them is missing.", "The lowest plasmon is taken as the first energy at which ε₁ rises through zero with an ε₂ under 2, or under 5 if that zero is sharp. The strongest peak of energy loss can lie far higher. Over 8 eV ε₁ often grazes zero, so the plasmon can be many eV wide, and another zero could have counted. Its energy hasn't been tested against measurement.", "The remaining notes are on the crystal's structure and ground state.", "Tm is calculated as trivalent, with its 4f electrons held in the core, so their moment and levels are left out. Its PAW file is pslibrary's, regenerated with an added f projector that was set by agreement with VASP."], "structure": {"cell": {"a": 5.306, "c": 8.769}, "sites": [["Tm", "4f", "1/3", "2/3", 0.0626], ["Tc", "2a", 0, 0, 0], ["Tc", "6h", 0.8284, 0.6568, 0.25]], "relaxed_in": "r²SCAN", "starting_structure": "a calculated one from the Materials Project"}, "values": {"unscreened_plasma_energy_of_free_electrons_eV": 4.2, "polarisation_of_plasmon_and_onset": "none, as they are those of the mean ε", "lowest_plasmon_eV": 10.34, "interband_onset_eV": null, "reflectance_percent": {"450 nm": 61, "550 nm": 63, "633 nm": 66, "650 nm": 67}, "permittivity_at_633_nm": {"ε1": -9.2, "ε2": 29}, "interband_ε2": {"0.5 eV": 93, "0.75 eV": 82, "1 eV": 66, "1.25 eV": 49, "1.5 eV": 43, "2 eV": 28, "3 eV": 18, "5 eV": 8.2}, "plasmonic_quality_−ε1/ε2_at_633_nm": 0.32, "colour_CIELAB": {"L*": 83, "a*": 1, "b*": 2, "C*": 2}, "sunlight_absorbed_by_an_opaque_piece_percent": 33, "daylight_through_a_10_nm_film_percent": 16, "width_of_hyperbolic_range_eV": 0.0, "absorption_of_a_small_sphere_in_water_um2_per_um3": {"400 to 700 nm": 12, "700 to 1350 nm": 3.0}, "mean_interband_ε2_from_800_to_2500_nm": 64}, "ground_state": {"method": "r²SCAN", "program": "our DFT code", "energy_above_hull_meV_per_atom": 0, "magnetic_order_without_4f_moments": "none"}, "notes_on_the_results": {"notes": ["With the transitions between bands, the lowest plasmon lies at 10.34 eV, where the mean ε₁ rises through zero and ε₂, with the free electrons' part, is 1.6.", "The mean ε₂ of the transitions between bands is already over 1 at 0.3 eV, the lowest energy that is looked at, so no onset is given. A clear window, in which it stays under 1 just above the plasmon, is looked for only where the plasmon lies under 5 eV.", "At 633 nm, depending on the polarisation, it reflects 67% across c and 64% along c, a contrast of 3 points.", "The absorption of a small sphere of it in water has no strong, clear peak between 0.5 and 5 eV, but rises to 59 μm² per μm³ by 5 eV. The sphere's plasmon needs ε₁ near −3.5 and a small ε₂."]}, "run_times": {"this_property": ["Our DFT code, r²SCAN single point with independent-particle optics (12 atoms, 320 k-points, 123 empty bands): 58 min on 4 vCPUs (AMD EPYC)."]}}